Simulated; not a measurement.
{"series": "Re in the voids of amorphous Ti–Si–N with 43 to 50% N", "what_changes": "the share of Si", "about": "These values are gathered from the members' own records, and the series may have further members that aren't given here. A pair of members is compared in the methods that have both. The methods disagree on it if two put it in opposite orders, each by more than any stated margin, and it's otherwise too close to tell if one is within that margin. Signs are counted likewise. A percentage is null where the mean size is within the margin. Agreement between methods doesn't show that they're right.", "quantities": [{"quantity": "the mean solution energy of an extra atom that was put into a void, against its element, in eV", "methods_and_checks": ["Plane-wave PAW DFT, on paths that a learned potential proposed, in cells of 100 to 120 atoms that learned potentials quenched. The other methods are single points on them, and PBEsol's and RPBE's are scaled to their own volumes. This missed its check. It rests on three loose measurements of Cu's activation energy, with a mark of 25% on average. The last probably includes the energy of solution, and our mean top over the element is 58% under it. We found no value that we could use for amorphous Ta–N, Ta–Si–N, Ti–Si–N, W–N or a carbide. In 32 scored cases in metallic glasses the same barrier was on average 53% off, and too low in all. So these single hops' barriers and rates shouldn't be taken for those of long-range diffusion. No solution energy was checked. Sites differ, so in nitrides and carbides a case's mean solution energy has a standard error of about 0.24 eV (34% of its typical size), and its mean barrier one of 0.23 eV (18%). In other hosts those are 0.16 eV (26%) and 0.18 eV (16%)."], "members": [{"member": "amorphous TiN", "note": "Its record has doubts on 1 of 4 places.", "r²SCAN": 1.54, "PBEsol": 1.11, "RPBE": 1.58}, {"member": "amorphous Ti₄₂Si₈N₅₀", "note": "In 1 of 6 places it took a host atom's site. Its record has doubts on 1 of 6 places.", "r²SCAN": 0.99, "PBEsol": 0.62, "RPBE": 1.17}, {"member": "amorphous Ti₃₅Si₂₂N₄₃"}]}, {"quantity": "the mean barrier of the lowest single hop that was found from where it came to rest, in eV", "methods_and_checks": ["Plane-wave PAW DFT, on paths that a learned potential proposed, in cells of 100 to 120 atoms that learned potentials quenched. The other methods are single points on them, and PBEsol's and RPBE's are scaled to their own volumes. This missed its check. It rests on three loose measurements of Cu's activation energy, with a mark of 25% on average. The last probably includes the energy of solution, and our mean top over the element is 58% under it. We found no value that we could use for amorphous Ta–N, Ta–Si–N, Ti–Si–N, W–N or a carbide. In 32 scored cases in metallic glasses the same barrier was on average 53% off, and too low in all. So these single hops' barriers and rates shouldn't be taken for those of long-range diffusion. No solution energy was checked. Sites differ, so in nitrides and carbides a case's mean solution energy has a standard error of about 0.24 eV (34% of its typical size), and its mean barrier one of 0.23 eV (18%). In other hosts those are 0.16 eV (26%) and 0.18 eV (16%)."], "members": [{"member": "amorphous TiN", "note": "Its record has doubts on 1 of 4 places.", "r²SCAN": 2.24, "PBEsol": 2.4, "RPBE": 2.11}, {"member": "amorphous Ti₄₂Si₈N₅₀", "note": "In 1 of 6 places it took a host atom's site. Its record has doubts on 1 of 6 places.", "r²SCAN": 1.74, "PBEsol": 1.68, "RPBE": 1.63}, {"member": "amorphous Ti₃₅Si₂₂N₄₃"}]}, {"quantity": "the mean energy at that hop's top, against the guest's element, in eV", "methods_and_checks": ["Plane-wave PAW DFT, on paths that a learned potential proposed, in cells of 100 to 120 atoms that learned potentials quenched. The other methods are single points on them, and PBEsol's and RPBE's are scaled to their own volumes. This missed its check. It rests on three loose measurements of Cu's activation energy, with a mark of 25% on average. The last probably includes the energy of solution, and our mean top over the element is 58% under it. We found no value that we could use for amorphous Ta–N, Ta–Si–N, Ti–Si–N, W–N or a carbide. In 32 scored cases in metallic glasses the same barrier was on average 53% off, and too low in all. So these single hops' barriers and rates shouldn't be taken for those of long-range diffusion. No solution energy was checked. Sites differ, so in nitrides and carbides a case's mean solution energy has a standard error of about 0.24 eV (34% of its typical size), and its mean barrier one of 0.23 eV (18%). In other hosts those are 0.16 eV (26%) and 0.18 eV (16%)."], "members": [{"member": "amorphous TiN", "note": "Its record has doubts on 1 of 4 places.", "r²SCAN": 3.78, "PBEsol": 3.51, "RPBE": 3.69}, {"member": "amorphous Ti₄₂Si₈N₅₀", "note": "In 1 of 6 places it took a host atom's site. Its record has doubts on 1 of 6 places.", "r²SCAN": 2.73, "PBEsol": 2.3, "RPBE": 2.8}, {"member": "amorphous Ti₃₅Si₂₂N₄₃"}]}]}